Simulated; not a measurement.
{"formula": "CsPuTaO6", "space_group": "Imma", "property": "relaxed structure and formation energy", "method": {"name": "r²SCAN", "program": "dft", "known_error": "On compounds of Pa to Cm in our tests, with or without rVV10, it missed over 50 measured formation enthalpies by 0.07 to 0.08 eV per atom and 147 volumes by 2.2% on average."}, "notes": ["A learned potential took the relaxation's first steps, and DFT finished it. No distortion of lower symmetry was looked for, except any that an order of spins or orbitals brings, so the crystal may be unstable against one.", "The values with spin–orbit coupling rest on a further run, with no atom moved and the spins started along c. All the others leave it out. With Pa to Cm we haven't tested the coupling's effect on the formation energy against measurement, and it can differ much between functionals and between programs.", "The hull is built from a list of measured and predicted phases of these elements, in the same method. Most of those were relaxed by a learned potential and then loosely by DFT, which in a few left the potential's cell as it was.", "In our tests the cohesive energies of 22 transition metals missed by 0.4 eV per atom on average, and a compound carries its elements' errors in proportion.", "In our tests the cohesive energies of Th to Cm missed by up to 1 eV per atom.", "The density takes Pu's mass number as 244.", "A label such as O1 counts that element's sites, in the structure's order.", "The formation energy is relative to bcc Cs, distorted δ-Pu (not its usual form, antiferromagnetic in r²SCAN, unlike the real metal), bcc Ta and O₂ molecules.", "Our list of phases has no other structure of this formula, so none was compared.", "A partly filled 5f shell has several states in r²SCAN, and a calculation can end in one that is up to 0.1 eV per atom above the lowest, with another gap and another ranking of the magnetic orders.", "The moments on plutonium are the spins alone, without the orbital moment, which opposes the spin and is usually as large or larger. The real moments on plutonium, and their order, may be quite different, or they may vanish.", "Plutonium has no stable isotope, so this crystal is radioactive.", "Its gap is called direct or indirect in the zone of the magnetic cell, which is twice as large as the crystal's primitive cell and folds its bands. r²SCAN puts the filled 5f levels of plutonium too high and the empty ones too low, so the real gap may be much wider than r²SCAN's, as it was by 1.5 to 2 eV in our tests of three dioxides.", "Its band edges weren't searched for again with spin–orbit coupling, so its gap with that may be too wide. Its two gaps alone don't show whether spin–orbit coupling has inverted the bands.", "With spin–orbit coupling a gap in r²SCAN is usually too narrow, unless the bands are inverted, so it needn't be nearer the real one than the gap without.", "r²SCAN can choose the wrong magnetic order, or give one to a crystal that really has none."], "structure": {"cell": {"a": 7.414, "b": 7.753, "c": 10.722}, "sites": [["Cs", "4e", 0, 0.25, 0.6186], ["Pu", "4a", 0, 0, 0], ["Ta", "4c", 0.25, 0.25, 0.25], ["O", "4e", 0, 0.25, 0.3071], ["O", "4e", 0, 0.25, 0.9262], ["O", "16j", 0.1932, 0.066, 0.1263]], "relaxed_in": "r²SCAN", "before_relaxation": {"source": "a calculated one from the Alexandria database", "space_group": "Imma", "cell": {"a": 7.504, "b": 7.825, "c": 10.803}, "sites": [["Cs", "4e", 0, 0.25, 0.6162], ["Pu", "4a", 0, 0, 0], ["Ta", "4c", 0.25, 0.25, 0.25], ["O", "4e", 0, 0.25, 0.3063], ["O", "4e", 0, 0.25, 0.9293], ["O", "16j", 0.1936, 0.0671, 0.1253]]}}, "values": {"formation_energy_eV_per_atom": -2.77, "energy_above_hull_meV_per_atom": 57, "cohesive_energy_eV_per_atom": 5.98, "band_gap_eV": 0.75, "gap_is_direct": true, "least_direct_gap_eV": 0.75, "density_g_per_cm3": 7.05, "volume_Å3_per_atom": 17.12, "magnetic_order": "antiferromagnetic", "kind_of_order_is_decided_in_this_method": true, "net_moment_μB_per_formula_unit": 0.0, "formation_energy_with_spin_orbit_eV_per_atom": -2.821, "band_gap_with_spin_orbit_eV": 0.41, "dimensions_of_bonding": 3, "is_polar": false, "nearest_neighbours_Å": {"Ta–O": 1.95, "Pu–O": 2.04, "Cs–O": 3.3}, "neighbours": {"Cs": "12 O at 3.30 to 3.76 Å [6 more O at 3.94 to 3.96 Å]", "Pu": "6 O (4 at 2.04 and 2 at 2.09 Å) [PuO₆ octahedron]", "Ta": "6 O (2 at 1.95 and 4 at 1.99 Å) [TaO₆ octahedron]", "O1": "2 Ta at 1.95 Å (143° apart) and 1 Cs at 3.34 Å", "O2": "2 Pu at 2.09 Å (136° apart) and 3 Cs (1 at 3.30 and 2 at 3.74 Å)", "O3": "1 Ta at 1.99 Å, 1 Pu at 2.04 Å and 2 Cs at 3.34 and 3.76 Å"}, "shortest_distances_of_other_pairs_Å": {"Ta–Ta": 3.71, "Pu–Ta": 3.79, "Pu–Pu": 3.88}, "lowest_mixture_of_other_formulas": [{"formula": "CsPuO4", "space_group": "P2_1/c", "share_of_atoms": 0.417, "formation_energy_eV_per_atom": -2.418, "structure_is_by_analogy": true}, {"formula": "Cs3Ta5O14", "space_group": "Pbam", "share_of_atoms": 0.306, "formation_energy_eV_per_atom": -2.985, "structure_is_from": "the Materials Project"}, {"formula": "PuTa3O10", "space_group": "Fddd", "share_of_atoms": 0.194, "formation_energy_eV_per_atom": -3.127, "structure_is_by_analogy": true}, {"formula": "PuO2", "space_group": "Fm-3m", "share_of_atoms": 0.083, "formation_energy_eV_per_atom": -3.581, "structure_is_from": "the Materials Project"}], "energy_above_that_mixture_meV_per_atom": 57}, "notes_on_the_results": {"notes": ["Through its 6 O, Pu shares corners with 2 Pu (Pu–O–Pu 136°) and 4 Ta. Through its 6 O, Ta shares corners with 4 Pu and 2 Ta (Ta–O–Ta 143°). That count leaves out Cs.", "Against the structure on which the magnetic orders were first compared, the lowest one's relaxation shifts atoms by up to 0.04 Å."]}, "run_times": {"relaxation_and_ground_state": ["The learned potential PET-OMat, first guess at the structure, which DFT may not use (18 atoms): 15 s on 4 vCPUs (AMD EPYC).", "r²SCAN single point, 4 runs (18 atoms): from 18 s (4×4×4 k-mesh, light settings) to 64 s (4×4×4 k-mesh, spin-polarised, light settings) on 4 vCPUs (Intel Xeon), summing to 3.0 min.", "r²SCAN single point, 19 runs (spin-polarised): from 28 s (18 atoms, 3×3×3 k-mesh) to 7.0 min (36 atoms, 32 k-points, light settings) on 16 vCPUs, summing to 35 min.", "r²SCAN relaxation, 3 runs (spin-polarised): from 93 s (18 atoms, 4×4×4 k-mesh, 6 steps) to 5.7 min (36 atoms, 32 k-points, 3 steps) on 16 vCPUs (Intel Xeon), summing to 12 min.", "r²SCAN single point with band energies, 3 runs (36 atoms, spin-polarised): from 1.8 min (64 k-points, bands at 22 k-points) to 4.4 min (64 k-points, bands at 72 k-points) on 16 vCPUs (Intel Xeon), summing to 8.0 min.", "r²SCAN+SOC single point with band energies (36 atoms, 24 k-points, bands at 13 k-points): 16 min on 16 vCPUs (Intel Xeon).", "Together these used 19 vCPU-hours."]}}